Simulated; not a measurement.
{"formula": "Na2Ga2GeS6", "space_group": "Fdd2", "property": "the gap in a hybrid made for molecules, with unscreened exchange at long range", "method": {"name": "a long-range corrected hybrid, starting from the crystal as relaxed in r²SCAN", "program": "dft", "settings": {"hybrid": "CAM-B3LYP"}, "run_in": "CAM-B3LYP", "as_run": ["The DFT code calculated the crystal as relaxed in r²SCAN, with no atom moved, in CAM-B3LYP, which has 19% exact exchange at short range and 65% at long range, with parameters fitted to molecules."], "in_general": "CAM-B3LYP (Yanai et al., 2004) and LC-ωPBE (Vydrov and Scuseria, 2006) lack a crystal's screening. Spin–orbit coupling and zero-point motion are left out. Allowing for those, in our tests CAM-B3LYP's gaps were 1 to 3 eV too wide in semiconductors and main-group oxides, and LC-ωPBE's 4 to 5, reaching 5 and 7 with partly filled d shells. CAM-B3LYP was within about 1 eV in alkali halides and alkaline-earth fluorides. The DFT code gives the levels and the moments. Our own scripts find the band edges, taking levels between the k-mesh's points from a like hybrid of shorter range."}, "notes": ["The DFT code calculated the crystal as relaxed in r²SCAN, with no atom moved, in CAM-B3LYP, which has 19% exact exchange at short range and 65% at long range, with parameters fitted to molecules."], "structure": {"cell": {"a": 12.588, "b": 22.667, "c": 7.322}, "sites": [["Na", "16b", 0.0834, 0.2049, 0], ["Ga", "16b", 0.1092, 0.1171, 0.538], ["Ge", "8a", 0, 0, 0.2536], ["S", "16b", 0.0502, 0.4251, 0.5806], ["S", "16b", 0.0643, 0.3612, 0.0689], ["S", "16b", 0.1109, 0.2735, 0.6763]], "relaxed_in": "r²SCAN", "starting_structure": "a measured one from the Crystallography Open Database"}, "values": {"band_gap_by_CAM-B3LYP_in_eV": 6.58}, "notes_on_the_results": {"notes": ["Band gap (CAM-B3LYP): 6.58 eV, direct, at Γ. r²SCAN's own gap is 3.25 eV, and direct."]}, "run_times": {"this_calculation": ["CAM-B3LYP single point (22 atoms, 15 k-points): 1.8 min on 16 vCPUs (Intel Xeon).", "The DFT code, double-range-separated hybrid single point with band energies (22 atoms, 15 k-points, bands at 5 k-points): 2.0 min on 16 vCPUs (AMD EPYC).", "Together these used 62 vCPU-minutes."]}}